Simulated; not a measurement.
{"series": "Guests put into the same voids of amorphous W₆₄B₂₀N₁₆, in which only the guest changes", "guest": "Au", "host": "amorphous W₆₄B₂₀N₁₆", "what": "One extra Au atom, put in turn into each cell's roomiest void and the roomiest that lies 4.5 Å or more from that, and the lowest way that was found out of the place in which it comes to rest. That can be the site of a host atom, which it has pushed away. These are single hops, often uphill or with neighbours moving too, and not a path across the film.", "method": "Plane-wave PAW DFT in our DFT code, in neutral cells at the host's own lattice, with a Gaussian smearing of 0.1 eV and no vibrational terms. r²SCAN relaxed the atoms to about 0.025 eV/Å, and ran climbing-image elastic bands to 0.06, at the one k-point (¼, ¼, ¼) and without the program's default test that a top has only one unstable direction. Its energies are single points with a search for lower electronic states, on a shifted 2×2×2 mesh, with a smooth cutoff centred on 510 eV, and are extrapolated to no smearing. PBEsol and RPBE have the same structures, scaled to the host's volume in that functional, with no relaxation or search of their own, so a very low barrier can come out negative. They start from r²SCAN's state, or for a foreign guest from V to Ni afresh, with a moment on it.", "search": "The learned potential PET-MAD-S 1.6 let the guest fall, up to six times, to any lower state that it found within 2 Å or behind a barrier under 0.3 eV. It then pulled it in up to 16 directions until it rested in a well 2 Å or more away, and relaxed up to six of those paths. r²SCAN ran up to four of the lowest. From r²SCAN's start, another learned potential then made bands to up to 32 points around the guest, and r²SCAN ran up to three of the lowest. Where r²SCAN met a lower start, both searches proposed again from there, for up to six rounds in all. r²SCAN's lowest band from the last start that moves the guest 1.8 Å or more is given, with any that ends in a well preferred. In 1 of the voids a like guest's result pointed to a much lower path or site, so its path, or its whole structure with this guest in its place, was tried too, with more rounds from any lower start. ", "definitions": "The solution energy is the cell's with the guest, less the host's and that of an atom of the guest's element. Where the host relaxed to a lower state once the guest was taken out, that state is the reference (host_settled_by_eV). The barrier is the path's top over its start, and the top over the element is the sum of those two. Any settling of the glass along the path counts in its top and end. Where the guest's resting place includes the chief moves of a still lower state, which the same cell reached once a guest was taken out in another run, that one is the reference (host_settled_in_another_run_by_eV). An element's reference is its crystal, relaxed in each functional: face-centred cubic Au. A rate is (kT/h) exp(−barrier/kT), with that prefactor assumed, for a guest that is already at the start. It ignores the hop back, and so is no rate of diffusion. Neighbours lie within 0.45 Å of the sum of the two covalent radii. Charges and volumes are Bader's, and are null where the program warned of unstable basins at or beside the guest, and for Be, whose charges proved erratic. Moments are Hirshfeld's, and in a host that is otherwise no magnet a small one on the cell alone may be an artefact. atoms_near lists those within 3.6 Å of the guest, by their x, y and z from it in Å. band is at the one k-point, and gives each image's distance of the guest from its start in Å, and its energy in eV. Of the other bands, an unfinished one was usually stopped as too high, so its top is no saddle, and one to no well ends under 0.05 eV below its top. band's_warnings are the program's own codes. estimated_change_at_a_relaxed_volume_eV comes from the pressures and the bulk modulus, and isn't included in any value.", "lab_check": "This missed its check. It rests on three loose measurements of Cu's activation energy, with a mark of 25% on average. The last probably includes the energy of solution, and our mean top over the element is 58% under it. We found no value that we could use for amorphous Ta–N, Ta–Si–N, Ti–Si–N, W–N or a carbide. In 32 scored cases in metallic glasses the same barrier was on average 53% off, and too low in all. So these single hops' barriers and rates shouldn't be taken for those of long-range diffusion. No solution energy was checked.", "known_errors": "Sites differ, so in nitrides and carbides a case's mean solution energy has a standard error of about 0.24 eV (34% of its typical size), and its mean barrier one of 0.23 eV (18%). In other hosts those are 0.16 eV (26%) and 0.18 eV (16%). A missed path leaves a barrier too high, and a missed site leaves a solution energy too high and usually its barrier too low. A settling of the glass that no run exposed counts as binding, and leaves a solution energy too low. The later rounds of the search lowered the first round's top by over 0.1 eV in 161 of 791 voids. In 5% of hops the motion across the top is chiefly the host's, so the barrier of the guest's own step may differ. In 15 cases, a search twice as hard from another seed moved 90 solution energies by a mean of 0.24 eV (31% of their mean size): 22 down and 14 up by over 0.1 eV, and at worst by 2.0. It moved 88 barriers by a mean of 0.29 eV (22% of their mean size): 22 down and 24 up by over 0.1 eV, and at worst by 2.5. It moved those 15 cases' mean barriers by a mean of 0.16 eV (12% of their mean size). Going from the one k-point to the mesh moved 1309 barriers of voids and vacancies by a mean of 0.05 eV (5% of their mean size), and a 3×3×3 mesh then moved 16 voids' barriers by a mean of 0.02 eV (1% of their mean size). VASP's r²SCAN, on the same structures, differed from 23 barriers by a mean of 0.005 eV (0.5% of their mean size). The test of a top's order left 13 voids' barriers unchanged, 12 of them in metallic glasses. Three more, in trial cells of nitrides, gave no comparison, as the repeat found a lower start. No larger cell was tried.", "the_host": {"cells": "3 periodic cells with no surface, chosen from four or five for a low energy and no strong Bragg peak, though so small a cell can be partly ordered or demixed. Learned potentials quenched them from the melt (NEP89, under 1 GPa, at about 10 and 200 K/ps; PET-MAD-S 1.6 at about 400 K/ps), with springs to keep hot anions from pairing. The learned PET-MAD-S 1.6 annealed each briefly and kept whichever of 630 or more local disturbances, swaps of unlike atoms among them, lowered it, and r²SCAN relaxed it to about zero stress. Such a glass can still settle further, and a deposited film can be more porous, less pure or crystalline.", "atoms_in_a_cell": {"B": 22, "N": 18, "W": 70}, "in_r²SCAN_without_spin": {"density_g_cm3": 16.06, "one_cell's_rough_bulk_modulus_GPa": 290, "states_at_the_Fermi_level_per_eV_and_atom": 0.43, "mean_Bader_charges_e": {"B": -0.95, "N": -1.54, "W": 0.7}}}, "over_the_voids": {"solution_energy_eV": {"count": 6, "mean": {"PBEsol": 1.09, "RPBE": 1.39}, "r²SCAN's_standard_error": 0.38, "methods'_agreement_beyond_0.05_eV": {"on_each_member's_sign": {"agree": 6, "disagree": 0}, "on_each_pair's_order": {"agree": 14, "disagree": 0, "too_close_to_tell": 1}}}, "barrier_eV": {"count": 6, "mean": {"r²SCAN": 2.07, "PBEsol": 2.07, "RPBE": 1.94}, "r²SCAN's_range": [2.73], "r²SCAN's_standard_error": 0.16, "methods'_agreement_beyond_0.05_eV": {"on_each_member's_sign": {"agree": 6, "disagree": 0}, "on_each_pair's_order": {"agree": 12, "disagree": 0, "too_close_to_tell": 3}}}, "top_over_the_element_eV": {"count": 6, "mean": {"r²SCAN": 3.45, "PBEsol": 3.15, "RPBE": 3.33}, "r²SCAN's_standard_error": 0.37, "methods'_agreement_beyond_0.05_eV": {"on_each_member's_sign": {"agree": 6, "disagree": 0}, "on_each_pair's_order": {"agree": 13, "disagree": 0, "too_close_to_tell": 2}}}}, "voids": [{"cell": 1, "solution_energy_eV": {"PBEsol": 0.13, "RPBE": 0.28}, "barrier_eV": {"r²SCAN": 2.19, "PBEsol": 2.1, "RPBE": 2.06}, "top_over_the_element_eV": {"PBEsol": 2.23, "RPBE": 2.34}, "end_over_start_eV": {"r²SCAN": 2.11, "PBEsol": 2.06, "RPBE": 2.0}, "log10_of_the_hop's_rate_per_s": {"100 °C": {"r²SCAN": -16.7, "PBEsol": -15.5, "RPBE": -14.9, "spread": 1.8}, "400 °C": {"r²SCAN": -3.3, "PBEsol": -2.6, "RPBE": -2.3, "spread": 1.0}}, "host_settled_in_another_run_by_eV": {"r²SCAN": 0.1}, "in_r²SCAN": {"start's_distance_from_the_void_Å": 0.4, "at_the_start": {"neighbours": {"W": {"count": 8, "shortest_Å": 2.56, "mean_Å": 2.77}}, "charge_e": -0.9, "volume_Å³": 19.5, "moment_μB": 0.0}, "host_atoms_displaced_over_1_Å_at_the_start": {"B": 1, "N": 2}, "rise_in_the_cell's_pressure_on_insertion_GPa": 4.18, "estimated_change_at_a_relaxed_volume_eV": {"solution_energy": -0.25, "barrier": -0.02}, "at_the_top": {"neighbours": {"B": {"count": 1, "shortest_Å": 2.37, "mean_Å": 2.37}, "N": {"count": 1, "shortest_Å": 2.28, "mean_Å": 2.28}, "W": {"count": 8, "shortest_Å": 2.51, "mean_Å": 2.85}}, "charge_e": -0.58, "volume_Å³": 17.7, "moment_μB": 0.0}, "moving_most_across_the_top": "the guest", "at_the_end": {"neighbours": {"B": {"count": 1, "shortest_Å": 2.19, "mean_Å": 2.19}, "N": {"count": 1, "shortest_Å": 2.4, "mean_Å": 2.4}, "W": {"count": 7, "shortest_Å": 2.57, "mean_Å": 2.73}}, "charge_e": -0.69, "volume_Å³": 17.3, "moment_μB": 0.0}, "jump_Å": 2.05, "neighbours_left_behind": 5, "other_atoms_that_moved_over_1_Å": ["N 1.9"], "band": [[0.0, 0.0], [0.0, 0.32], [0.1, 0.38], [0.1, 0.38], [0.2, 0.54], [0.2, 0.21], [0.2, 0.09], [0.5, 0.54], [1.1, 1.61], [1.6, 2.07], [2.0, 2.0]], "other_bands'_tops_eV": ["2.43 (unfinished)", "3.60 (unfinished)", "4.18 (unfinished)", "4.48 (unfinished)", "6.14 (unfinished)"], "moved_with_spin": false, "rise_in_the_cell's_pressure_from_start_to_top_GPa": 0.18}}, {"cell": 1, "solution_energy_eV": {"PBEsol": 1.42, "RPBE": 1.73}, "top_over_the_element_eV": {"PBEsol": 3.0, "RPBE": 3.28}, "end_over_start_eV": {"PBEsol": 1.3, "RPBE": 1.14}, "log10_of_the_hop's_rate_per_s": {"100 °C": {"r²SCAN": -8.5, "PBEsol": -8.5, "RPBE": -8.0, "spread": 0.5}, "400 °C": {"r²SCAN": 1.3, "PBEsol": 1.3, "RPBE": 1.6, "spread": 0.3}}, "host_settled_in_another_run_by_eV": {"r²SCAN": 0.1}, "in_r²SCAN": {"start's_distance_from_the_void_Å": 2.7, "at_the_start": {"neighbours": {"B": {"count": 1, "shortest_Å": 2.45, "mean_Å": 2.45}, "W": {"count": 8, "shortest_Å": 2.6, "mean_Å": 2.73}}, "charge_e": -0.95, "volume_Å³": 18.5, "moment_μB": 0.0}, "host_atoms_displaced_over_1_Å_at_the_start": {"N": 2}, "rise_in_the_cell's_pressure_on_insertion_GPa": 3.4, "estimated_change_at_a_relaxed_volume_eV": {"solution_energy": -0.17, "barrier": -0.05}, "at_the_top": {"neighbours": {"B": {"count": 1, "shortest_Å": 2.13, "mean_Å": 2.13}, "N": {"count": 2, "shortest_Å": 2.38, "mean_Å": 2.43}, "W": {"count": 9, "shortest_Å": 2.53, "mean_Å": 2.88}}, "charge_e": -0.63, "volume_Å³": 17.3, "moment_μB": 0.0, "atoms_near": "B 0.81 1.95 0.23; N 0.37 0.10 2.34; N 0.57 -0.03 -2.41; W -1.96 -1.57 0.33; W 2.13 0.59 1.48; W 2.25 -0.70 -1.32; N -2.61 0.24 -0.84; W -0.43 -2.00 -1.89; W -1.60 2.33 -0.27; W 0.76 1.99 -1.99; W -1.57 0.76 2.42; W -1.47 0.26 -2.71; N 1.36 -2.60 -1.32; W -0.34 -1.67 2.95; B 0.37 3.51 -0.20"}, "moving_most_across_the_top": "the guest", "at_the_end": {"neighbours": {"B": {"count": 1, "shortest_Å": 2.22, "mean_Å": 2.22}, "N": {"count": 1, "shortest_Å": 2.33, "mean_Å": 2.33}, "W": {"count": 9, "shortest_Å": 2.62, "mean_Å": 2.86}}, "charge_e": -0.67, "volume_Å³": 17.5, "moment_μB": 0.0}, "jump_Å": 2.32, "neighbours_left_behind": 5, "other_atoms_that_moved_over_1_Å": ["N 1.3", "B 1.1"], "band": [[0.0, 0.0], [0.3, 0.38], [1.2, 1.33], [2.0, 1.6], [2.1, 1.54], [2.1, 1.5], [2.3, 1.11]], "other_bands'_tops_eV": ["3.15", "1.88 (to no well)", "2.13 (to no well)", "2.13 (to no well)", "2.42 (unfinished)", "3.07 (unfinished)"], "moved_with_spin": false, "rise_in_the_cell's_pressure_from_start_to_top_GPa": 0.44}}, {"cell": 2, "solution_energy_eV": {"r²SCAN": 1.3, "PBEsol": 1.01, "RPBE": 1.41}, "barrier_eV": {"r²SCAN": 2.08, "PBEsol": 2.07, "RPBE": 1.87}, "top_over_the_element_eV": {"r²SCAN": 3.38, "PBEsol": 3.08, "RPBE": 3.28}, "end_over_start_eV": {"r²SCAN": 1.36, "PBEsol": 1.11, "RPBE": 1.21}, "log10_of_the_hop's_rate_per_s": {"100 °C": {"r²SCAN": -15.2, "PBEsol": -15.1, "RPBE": -12.4, "spread": 2.8}, "400 °C": {"r²SCAN": -2.4, "PBEsol": -2.4, "RPBE": -0.9, "spread": 1.5}}, "host_settled_in_another_run_by_eV": {"r²SCAN": 0.15}, "in_r²SCAN": {"start's_distance_from_the_void_Å": 0.9, "at_the_start": {"neighbours": {"B": {"count": 1, "shortest_Å": 2.34, "mean_Å": 2.34}, "W": {"count": 8, "shortest_Å": 2.58, "mean_Å": 2.76}}, "charge_e": -0.88, "volume_Å³": 18.3, "moment_μB": 0.0}, "host_atoms_displaced_over_1_Å_at_the_start": {"B": 1, "N": 2}, "rise_in_the_cell's_pressure_on_insertion_GPa": 2.8, "estimated_change_at_a_relaxed_volume_eV": {"solution_energy": -0.1, "barrier": -0.05}, "at_the_top": {"neighbours": {"B": {"count": 1, "shortest_Å": 2.44, "mean_Å": 2.44}, "N": {"count": 1, "shortest_Å": 2.48, "mean_Å": 2.48}, "W": {"count": 8, "shortest_Å": 2.53, "mean_Å": 3.01}}, "charge_e": -0.42, "volume_Å³": 19.6, "moment_μB": 0.0, "atoms_near": "B 0.05 -2.35 0.63; N 0.56 2.10 -1.20; N 0.95 -0.77 -2.22; W -0.64 0.85 2.30; W -0.61 -2.12 -1.64; W 2.29 1.91 -0.27; W -1.85 -2.03 1.23; W 0.98 -1.34 2.61; W -2.96 -0.60 -0.87; W -2.39 2.02 -0.50; W 1.39 1.12 -2.86; N 2.65 -1.67 1.59; W -0.26 3.54 0.07"}, "moving_most_across_the_top": "the guest", "at_the_end": {"neighbours": {"B": {"count": 1, "shortest_Å": 2.3, "mean_Å": 2.3}, "N": {"count": 2, "shortest_Å": 2.18, "mean_Å": 2.32}, "W": {"count": 9, "shortest_Å": 2.67, "mean_Å": 2.86}}, "charge_e": -0.66, "volume_Å³": 17.4, "moment_μB": 0.0}, "jump_Å": 2.19, "neighbours_left_behind": 4, "other_atoms_that_moved_over_1_Å": ["N 1.2", "B 1.2"], "band": [[0.0, 0.0], [0.1, 0.38], [0.2, 0.98], [0.5, 1.17], [0.6, 1.67], [1.0, 1.92], [1.5, 2.2], [1.9, 2.07], [2.1, 1.94], [2.1, 1.86], [2.2, 1.5]], "other_bands'_tops_eV": ["2.54", "2.54 (unfinished)", "2.79 (unfinished)", "2.90 (unfinished)", "3.02 (unfinished)", "3.18 (unfinished)"], "moved_with_spin": false, "rise_in_the_cell's_pressure_from_start_to_top_GPa": 0.62}}, {"cell": 2, "took_the_site_of_a_host_atom": "B", "doubts": ["Some of these results are doubtful; see the notes after them."], "solution_energy_eV": {"r²SCAN": 0.56, "PBEsol": 0.09, "RPBE": 0.5}, "barrier_eV": {"r²SCAN": 2.06, "PBEsol": 2.1, "RPBE": 1.86}, "top_over_the_element_eV": {"r²SCAN": 2.61, "PBEsol": 2.19}, "end_over_start_eV": {"r²SCAN": 1.54, "PBEsol": 1.42, "RPBE": 1.51}, "log10_of_the_hop's_rate_per_s": {"100 °C": {"r²SCAN": -14.9, "PBEsol": -15.4, "RPBE": -12.3, "spread": 3.1}, "400 °C": {"r²SCAN": -2.3, "PBEsol": -2.5, "RPBE": -0.8, "spread": 1.7}}, "host_settled_by_eV": {"r²SCAN": 1.38}, "in_r²SCAN": {"start's_distance_from_the_void_Å": 1.3, "at_the_start": {"neighbours": {"W": {"count": 10, "shortest_Å": 2.54, "mean_Å": 2.77}}, "charge_e": -1.05, "volume_Å³": 17.6, "moment_μB": 0.0}, "host_atoms_displaced_over_1_Å_at_the_start": {"B": 2, "N": 2, "W": 2}, "rise_in_the_cell's_pressure_on_insertion_GPa": 2.42, "estimated_change_at_a_relaxed_volume_eV": {"solution_energy": -0.09, "barrier": -0.15}, "at_the_top": {"neighbours": {"W": {"count": 10, "shortest_Å": 2.69, "mean_Å": 2.86}}, "charge_e": -1.01, "volume_Å³": 19.4, "moment_μB": 0.0, "atoms_near": "W 2.07 -1.52 -0.80; W 2.03 1.74 0.39; W -2.09 -0.13 -1.72; B -2.11 1.68 -0.42; W -2.06 0.82 1.67; W -0.23 2.63 -0.88; W -0.78 -2.63 -0.54; B 1.01 -2.52 0.77; W -0.61 -1.62 2.29; W 2.17 -0.83 1.75; W 1.59 0.86 -2.42; N 2.90 0.32 -0.98; W 0.42 -1.46 -2.99; N -2.70 -2.00 -1.21"}, "moving_most_across_the_top": "N, 4.1 Å from the guest", "at_the_end": {"neighbours": {"B": {"count": 1, "shortest_Å": 2.59, "mean_Å": 2.59}, "W": {"count": 9, "shortest_Å": 2.64, "mean_Å": 2.85}}, "charge_e": -0.95, "volume_Å³": 19.5, "moment_μB": 0.0}, "jump_Å": 2.19, "neighbours_left_behind": 5, "other_atoms_that_moved_over_1_Å": ["W 3.3"], "band": [[0.0, 0.0], [0.4, 0.69], [0.8, 1.7], [1.4, 2.08], [1.9, 1.99], [2.1, 2.09], [2.2, 1.49], [2.2, 1.38], [2.2, 1.67], [2.2, 1.62], [2.2, 1.7]], "band's_warnings": ["neb_end_point"], "other_bands'_tops_eV": ["2.67", "3.84", "3.85 (unfinished)", "5.29 (unfinished)"], "proposed_paths_that_gave_no_band": 1, "moved_with_spin": false, "rise_in_the_cell's_pressure_from_start_to_top_GPa": 1.56}, "notes_on_the_results": {"doubts": ["The motion across the top is chiefly that of other atoms, so the barrier of the hopping atom's own step may differ.", "The host settled by 1.4 eV around this guest, so its cell is no longer quite the one that other guests met."]}}, {"cell": 3, "took_the_site_of_a_host_atom": "B", "solution_energy_eV": {"r²SCAN": 1.64, "PBEsol": 1.31, "RPBE": 1.66}, "barrier_eV": {"r²SCAN": 2.73, "PBEsol": 2.68, "RPBE": 2.65}, "top_over_the_element_eV": {"r²SCAN": 4.37, "PBEsol": 4.0, "RPBE": 4.31}, "end_over_start_eV": {"r²SCAN": 1.93, "PBEsol": 1.73}, "log10_of_the_hop's_rate_per_s": {"100 °C": {"r²SCAN": -23.9, "PBEsol": -23.4, "RPBE": -22.9, "spread": 1.0}, "400 °C": {"r²SCAN": -7.3, "PBEsol": -7.0, "RPBE": -6.7, "spread": 0.6}}, "in_r²SCAN": {"start's_distance_from_the_void_Å": 1.5, "at_the_start": {"neighbours": {"B": {"count": 1, "shortest_Å": 2.23, "mean_Å": 2.23}, "W": {"count": 9, "shortest_Å": 2.68, "mean_Å": 2.88}}, "charge_e": -0.73, "volume_Å³": 18.5, "moment_μB": 0.0}, "host_atoms_displaced_over_1_Å_at_the_start": {"B": 1, "W": 1}, "rise_in_the_cell's_pressure_on_insertion_GPa": 2.68, "estimated_change_at_a_relaxed_volume_eV": {"solution_energy": -0.1, "barrier": -0.05}, "at_the_top": {"neighbours": {"B": {"count": 2, "shortest_Å": 2.02, "mean_Å": 2.27}, "W": {"count": 7, "shortest_Å": 2.62, "mean_Å": 2.77}}, "charge_e": -1.01, "volume_Å³": 19.3, "moment_μB": 0.0}, "moving_most_across_the_top": "B, 2.0 Å from the guest", "at_the_end": {"neighbours": {"B": {"count": 2, "shortest_Å": 2.16, "mean_Å": 2.28}, "W": {"count": 10, "shortest_Å": 2.61, "mean_Å": 2.85}}, "charge_e": -0.88, "volume_Å³": 16.9, "moment_μB": 0.0}, "jump_Å": 2.41, "neighbours_left_behind": 4, "other_atoms_that_moved_over_1_Å": ["B 1.9", "W 1.4"], "band": [[0.0, 0.0], [0.2, 1.57], [0.2, 1.53], [0.7, 2.06], [1.3, 2.08], [1.5, 2.66], [1.7, 2.27], [2.3, 1.97], [2.3, 1.66], [2.3, 1.81], [2.4, 2.09]], "band's_warnings": ["neb_end_point"], "other_bands'_tops_eV": ["3.00", "3.09", "3.49 (unfinished)", "3.58 (unfinished)", "3.70 (unfinished)", "4.69 (unfinished)"], "moved_with_spin": false, "rise_in_the_cell's_pressure_from_start_to_top_GPa": 0.57}}, {"cell": 3, "took_the_site_of_a_host_atom": "B", "doubts": ["Some of these results are doubtful; see the notes after them."], "barrier_eV": {"PBEsol": 1.86, "RPBE": 1.66}, "end_over_start_eV": {"PBEsol": 1.62, "RPBE": 1.56}, "log10_of_the_hop's_rate_per_s": {"100 °C": {"r²SCAN": -11.2, "PBEsol": -12.2, "RPBE": -9.5, "spread": 2.7}, "400 °C": {"r²SCAN": -0.2, "PBEsol": -0.8, "RPBE": 0.7, "spread": 1.5}}, "in_r²SCAN": {"start's_distance_from_the_void_Å": 1.5, "at_the_start": {"neighbours": {"W": {"count": 9, "shortest_Å": 2.54, "mean_Å": 2.79}}, "charge_e": -0.99, "volume_Å³": 18.7, "moment_μB": 0.0, "atoms_near": "N -1.53 -1.95 0.45; W 2.28 -0.75 0.82; W -2.34 -0.19 1.04; W 1.05 0.33 -2.32; W -1.25 2.24 -0.56; W 0.70 0.55 2.70; W -1.88 0.02 -2.17; W 2.30 1.73 0.11; W -0.18 -2.09 2.02; N 0.60 2.88 0.04; B 1.28 -2.74 0.29; W 1.66 -2.25 -1.80; B -0.38 2.01 -2.72; N -3.35 -0.29 -0.84; N -0.46 -2.91 -2.03; N -2.88 2.07 0.54"}, "host_atoms_displaced_over_1_Å_at_the_start": {"B": 1, "N": 1}, "rise_in_the_cell's_pressure_on_insertion_GPa": 3.62, "estimated_change_at_a_relaxed_volume_eV": {"solution_energy": -0.19, "barrier": -0.07}, "at_the_top": {"neighbours": {"N": {"count": 1, "shortest_Å": 2.34, "mean_Å": 2.34}, "W": {"count": 7, "shortest_Å": 2.46, "mean_Å": 2.76}}, "charge_e": -0.54, "volume_Å³": 18.2, "moment_μB": 0.0}, "moving_most_across_the_top": "B, 7.5 Å from the guest", "at_the_end": {"neighbours": {"N": {"count": 1, "shortest_Å": 2.31, "mean_Å": 2.31}, "W": {"count": 7, "shortest_Å": 2.46, "mean_Å": 2.74}}, "charge_e": -0.49, "volume_Å³": 17.4, "moment_μB": 0.0}, "jump_Å": 2.81, "neighbours_left_behind": 6, "other_atoms_that_moved_over_1_Å": [], "band": [[0.0, 0.0], [0.1, 0.13], [0.1, 0.44], [0.2, 0.68], [0.9, 0.92], [1.4, 1.45], [1.9, 1.72], [2.5, 1.63], [2.6, 1.75], [2.7, 1.63], [2.8, 1.53]], "other_bands'_tops_eV": ["2.05", "3.55 (unfinished)", "3.88 (unfinished)"], "moved_with_spin": false, "rise_in_the_cell's_pressure_from_start_to_top_GPa": 0.58}, "notes_on_the_results": {"doubts": ["The motion across the top is chiefly that of other atoms, so the barrier of the hopping atom's own step may differ."]}}], "run_times": ["a search for paths on the learned potential PET-MAD-S 1.6 (111 atoms): 6,155 s on 16 vCPUs (Intel Xeon).", "r²SCAN relaxations and elastic bands in our DFT code, for a guest in a void, 22 runs (111 atoms): 40 to 188 s each on one H100.", "searches for saddles and their ends with a learned potential, and not DFT, 11 runs (111 atoms): 45 to 148 s each on one shared H100.", "a search for paths on the learned potential PET-MAD-S 1.6, 4 runs (111 atoms): 2,252 to 2,667 s each on 4 vCPUs (AMD EPYC).", "searches for lower electronic states, and single points in r²SCAN, PBEsol and RPBE, in our DFT code, 7 runs (110 to 111 atoms): 29 to 122 s each on one H100.", "r²SCAN relaxation of an element's crystal in our DFT code (1 atoms): 7 s on 8 vCPUs (AMD EPYC).", "PBEsol relaxation of an element's crystal in our DFT code (1 atoms): 7 s on 8 vCPUs (AMD EPYC).", "RPBE relaxation of an element's crystal in our DFT code (1 atoms): 7 s on 8 vCPUs (AMD EPYC).", "searches for lower electronic states, and single points in r²SCAN, PBEsol and RPBE, in our DFT code, 3 runs (110 atoms): 34 to 39 s each on one H200."]}